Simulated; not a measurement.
{"formula": "Nb2VRh5", "space_group": "Pbam", "property": "Bader charges", "method": {"name": "r²SCAN, with Bader's analysis of the density", "program": "our DFT code", "known_error": "In our tests on over 100 crystals, our DFT code's and VASP's mean charges of an element differed by 0.01 e in the median, and by about 0.3 e at most, in perchlorates, where our DFT code's match a calculation with all the electrons."}, "notes": ["Sites are numbered by element in the order of the structure's list, and are given only where an element's atoms differ by 0.05 e or more.", "A Bader charge is not an oxidation state: in a salt it's usually smaller, and in an alloy it also counts how the atoms share the space.", "Our own script averages the atoms' charges, and gives any maximum of the density on a bond between two like atoms of a non-metal or metalloid to those atoms.", "Electrons between the atoms, as in an electride, count as an atom's unless the density has a maximum there.", "The remaining notes are on the crystal's structure and ground state.", "r²SCAN can give a metal moments that are too large, or that the real one lacks, and can choose the wrong order."], "structure": {"cell": {"a": 5.487, "b": 10.951, "c": 3.895}, "sites": [["Nb", "4g", 0.2155, 0.3658, 0], ["V", "2b", 0, 0, 0.5], ["Rh", "2d", 0, 0.5, 0.5], ["Rh", "4g", 0.2242, 0.1168, 0], ["Rh", "4h", 0.0304, 0.7528, 0.5]], "relaxed_in": "r²SCAN", "starting_structure": "a calculated one from the Alexandria database"}, "values": {"mean_charges_e": {"Nb": 1.37, "V": 1.07, "Rh": -0.76}, "charges_of_unlike_sites_e": {"Rh1": -0.78, "Rh2": -0.82, "Rh3": -0.69}, "mean_basin_volumes_Å3": {"Nb": 12.5, "V": 10.1, "Rh": 16.4}}, "ground_state": {"method": "r²SCAN", "program": "our DFT code", "energy_above_hull_meV_per_atom": 11, "magnetic_order": "antiferromagnetic"}, "run_times": {"this_property": ["Our DFT code, r²SCAN single point with Bader charges (32 atoms, 240 k-points, spin-polarised): 11 min on 16 vCPUs (Intel Xeon)."]}}